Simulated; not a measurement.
{"formula": "NiS2O6F2", "space_group": "P-3", "property": "phonon spectrum", "method": {"name": "harmonic phonons by finite displacements in r²SCAN+U+rVV10", "program": "The DFT code for the forces and phonopy 4.13 for the interpolation, with our own scripts for the force constants and sums", "known_error": "In our tests of r²SCAN on magnetic insulators, mostly with a U, the highest optical frequency at Γ, without any longitudinal shift, was typically 1% from the measured one and at worst 35% (17 crystals), and the entropy, which lacks the spins' part, up to 22% too low (4)."}, "notes": ["The force constants are from frozen waves at 4 distinct wavevectors, on a superlattice that is at least 9 Å across.", "The LO–TO splitting is from Born charges and ε∞ found by perturbation theory with PBEsol+U, on the crystal as relaxed in PBEsol+U, with a U of 6.2 eV on Ni, so the longitudinal modes and the highest frequency are less sure than the rest.", "The optical frequencies at Γ are without the shift of the longitudinal modes.", "The sums over the modes are given whether or not the crystal survives to each temperature, and leave out anharmonicity, thermal expansion and the spins' part.", "An instability between the calculated wavevectors could be missed, as could a weak one to a uniform strain.", "The Debye temperature is that of a Debye spectrum with the same mean frequency, and can lie far from the usual one, which rests on the sound waves.", "The dispersion's lines are in the reciprocal axes of the conventional cell, and run from Γ up to the wave that doubles the primitive cell. A point with * is interpolated, which is least sure for the lowest branches, and can make a real mode imaginary. At ζ = 0 the longitudinal modes have their shift for that direction. On a superlattice under 10 Å across, a low mode with * can be off by half or more, as one was in our test of HfVGe.", "The remaining notes are on the crystal's structure and ground state.", "In our tests on oxides of divalent Mn or Ni, the gap in r²SCAN with a U was mostly too narrow, by up to 1.8 eV.", "r²SCAN+U+rVV10 can choose the wrong magnetic order, or give one to a crystal that really has none."], "caution": "Some of these results are doubtful; see the notes after them.", "structure": {"cell": {"a": 4.89, "c": 6.679}, "sites": [["Ni", "1a", 0, 0, 0], ["S", "2d", "1/3", "2/3", 0.2304], ["O", "6g", 0.0622, 0.3645, 0.1803], ["F", "2d", "1/3", "2/3", 0.4634]], "relaxed_in": "r²SCAN+U+rVV10 (U = 2.4 eV on Ni)", "starting_structure": "a calculated one from the Alexandria database"}, "values": {"has_imaginary_modes": false, "highest_frequency_cm-1": 1349, "optical_frequencies_at_gamma_cm-1": [113, 113, 123, 123, 169, 169, 170, 188, 243, 243, 280, 316, 419, 419, 427, 427, 546, 555, 602, 602, 610, 610, 799, 845, 1086, 1117, 1240, 1240, 1241, 1241], "highest_longitudinal_frequency_at_gamma_cm-1": 1349, "frequencies_at_zone_boundary_cm-1": {"A": [42, 42, 54, 104, 104, 138, 138, 152, 152, 165, 193, 248, 248, 275, 330, 421, 421, 425, 425, 559, 559, 602, 602, 610, 610, 845, 861, 1116, 1127, 1240, 1240, 1241, 1241], "L": [69, 88, 108, 122, 133, 137, 139, 171, 173, 184, 192, 234, 239, 244, 315, 414, 424, 427, 432, 549, 552, 603, 610, 614, 616, 816, 821, 1090, 1094, 1244, 1258, 1270, 1329], "M": [70, 98, 103, 113, 129, 138, 144, 171, 175, 183, 194, 235, 240, 242, 319, 410, 421, 428, 433, 548, 552, 604, 612, 615, 618, 808, 824, 1088, 1096, 1242, 1259, 1268, 1339]}, "dispersion_cm-1": {"(ζ, 0, 0)": {"ζ = 0": [0, 0, 0, 113, 113, 123, 126, 169, 169, 170, 188, 243, 278, 280, 316, 419, 425, 427, 427, 546, 555, 602, 602, 610, 623, 799, 845, 1086, 1117, 1240, 1240, 1241, 1349], "ζ = 1/4*": [42, 53, 84, 117, 123, 137, 138, 154, 169, 177, 195, 234, 248, 288, 309, 414, 421, 430, 431, 545, 554, 601, 608, 612, 622, 802, 836, 1086, 1107, 1238, 1253, 1256, 1345], "ζ = 1/2": [70, 98, 103, 113, 129, 138, 144, 171, 175, 183, 194, 235, 240, 242, 319, 410, 421, 428, 433, 548, 552, 604, 612, 615, 618, 808, 824, 1088, 1096, 1242, 1259, 1268, 1339]}, "(ζ, ζ, 0)": {"ζ = 0": [0, 0, 0, 113, 113, 123, 126, 169, 169, 170, 188, 243, 278, 280, 316, 419, 425, 427, 427, 546, 555, 602, 602, 610, 623, 799, 845, 1086, 1117, 1240, 1240, 1241, 1349], "ζ = 1/3*": [63, 111, 111, 126, 126, 149, 156, 160, 160, 189, 189, 204, 236, 290, 290, 414, 422, 422, 434, 551, 551, 606, 614, 615, 615, 815, 815, 1092, 1092, 1254, 1264, 1264, 1329], "ζ = 1/2": [70, 98, 103, 113, 129, 138, 144, 171, 175, 183, 194, 235, 240, 242, 319, 410, 421, 428, 433, 548, 552, 604, 612, 615, 618, 808, 824, 1088, 1096, 1242, 1259, 1268, 1339]}, "(0, 0, ζ)": {"ζ = 0": [0, 0, 0, 113, 113, 123, 123, 169, 169, 170, 193, 243, 243, 280, 326, 419, 419, 427, 427, 555, 559, 602, 602, 610, 610, 845, 858, 1117, 1124, 1240, 1240, 1241, 1241], "ζ = 1/4*": [29, 29, 37, 108, 108, 130, 130, 162, 162, 168, 193, 246, 246, 278, 328, 420, 420, 426, 426, 557, 559, 602, 602, 610, 610, 845, 860, 1117, 1126, 1240, 1240, 1241, 1241], "ζ = 1/2": [42, 42, 54, 104, 104, 138, 138, 152, 152, 165, 193, 248, 248, 275, 330, 421, 421, 425, 425, 559, 559, 602, 602, 610, 610, 845, 861, 1116, 1127, 1240, 1240, 1241, 1241]}}, "density_of_states": {"bin_width_cm-1": 100, "percent_of_modes": [7, 26, 10, 3, 12, 6, 12, 0, 6, 0, 5, 1, 9, 3]}, "mean_frequency_cm-1": 505, "mean_frequency_by_element_cm-1": {"Ni": 217, "S": 696, "O": 536, "F": 365}, "debye_temperature_of_the_mean_frequency_K": 969, "widest_gap_cm-1": 224, "branch_groups": [{"branches": 15, "range_cm-1": [0, 330], "kinetic_energy_percent": {"O": 46, "F": 21, "Ni": 19, "S": 13}}, {"branches": 4, "range_cm-1": [410, 435], "kinetic_energy_percent": {"O": 73, "F": 23}}, {"branches": 2, "range_cm-1": [544, 559], "kinetic_energy_percent": {"O": 61, "F": 25, "S": 14}}, {"branches": 4, "range_cm-1": [600, 623], "kinetic_energy_percent": {"O": 69, "S": 21}}, {"branches": 2, "range_cm-1": [799, 861], "kinetic_energy_percent": {"F": 52, "S": 38}}, {"branches": 2, "range_cm-1": [1085, 1127], "kinetic_energy_percent": {"O": 87, "S": 13}}, {"branches": 4, "range_cm-1": [1237, 1349], "kinetic_energy_percent": {"O": 56, "S": 44}}], "zero_point_energy_meV_per_atom": 93.9, "vibrational_free_energy_meV_per_atom": {"50 K": 94, "100 K": 92, "200 K": 83, "298 K": 68, "600 K": -11, "1000 K": -165}, "vibrational_entropy_J_per_K_mol_atoms": {"50 K": 1.5, "100 K": 5.2, "200 K": 12.2, "298 K": 17.9, "600 K": 31.1, "1000 K": 42.6}, "isochoric_heat_capacity_J_per_K_mol_atoms": {"50 K": 3.2, "100 K": 7.5, "200 K": 12.8, "298 K": 16.1, "600 K": 21.2, "1000 K": 23.4}, "isochoric_specific_heat_at_298_K_J_per_g_K": 0.692, "mean_on_site_force_constant_N_per_m": {"Ni": 202, "S": 1310, "O": 418, "F": 228}, "rms_displacement_along_one_axis_at_298_K_Å": {"Ni": 0.1, "S": 0.099, "O": 0.122, "F": 0.139}, "rms_displacement_along_one_axis_at_0_K_Å": {"Ni": 0.044, "S": 0.044, "O": 0.063, "F": 0.068}, "rms_displacement_by_axis_at_298_K_Å": {"Ni": {"c": 0.116, "perpendicular to c": 0.091}, "S": {"c": 0.106, "perpendicular to c": 0.095}, "O": {"c": 0.143, "perpendicular to c": 0.11}, "F": {"c": 0.11, "perpendicular to c": 0.152}}}, "ground_state": {"method": "r²SCAN+U+rVV10", "program": "dft", "energy_above_hull_meV_per_atom": 0, "magnetic_order": "ferromagnetic", "kind_of_order_is_decided_in_this_method": false}, "notes_on_the_results": {"notes": ["The zone's boundary is listed only where a wave doubles the cell. The softest mode there has 44% of its kinetic energy on O, 25% on S and 24% on Ni, and moves the atoms mostly perpendicular to c.", "The displacements are rough, since they rest on long waves that slide layers, chains or molecules past one another.", "The forces are those of its calculated ferromagnetic order at 0 K.", "The remaining notes are on the crystal's structure and ground state.", "The magnetic order is undecided, since the lowest states are too close to rank with confidence."]}, "run_times": {"this_property": ["r²SCAN+U+rVV10 single point (11 atoms, 96 k-points, spin-polarised): 14 s on 4 vCPUs (AMD EPYC).", "r²SCAN+U+rVV10 single point, 54 runs (spin-polarised): from 9 s (11 atoms, 96 k-points) to 31 s (22 atoms, 48 k-points) on 16 vCPUs (AMD EPYC), summing to 17 min.", "PBEsol+U single point (11 atoms, 81 k-points, spin-polarised): 8 s on 4 vCPUs (AMD EPYC).", "PBEsol+U relaxation, 2 runs (11 atoms, spin-polarised): 10 s (75 k-points, 2 steps) and 35 s (81 k-points, 14 steps) on 4 vCPUs (AMD EPYC).", "PBEsol+U relaxation (11 atoms, 288 k-points, spin-polarised, 2 steps): 12 s on 16 vCPUs (AMD EPYC).", "PBEsol+U single point with band energies, 2 runs (11 atoms, 288 k-points, spin-polarised): 12 s (bands at 61 k-points) and 13 s (bands at 97 k-points) on 16 vCPUs.", "PBEsol+U DFPT permittivity and Born charges with their ground state (11 atoms, 75 k-points, spin-polarised): 85 s on 16 vCPUs (AMD EPYC).", "phonopy, phonon spectrum and thermal properties from given force constants (11 atoms): 7 s on 4 vCPUs (AMD EPYC).", "phonopy, phonon density of states from given force constants (11 atoms): 4 s on 4 vCPUs (AMD EPYC).", "phonopy, phonon dispersion from given force constants (11 atoms): 2 s on 4 vCPUs (AMD EPYC).", "Together these used 5.3 vCPU-hours."]}}